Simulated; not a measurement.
{"formula": "Ba2Zn2P2O", "space_group": "C2/m", "property": "electric field gradients and quadrupole couplings", "method": {"name": "r²SCAN", "program": "dft", "known_error": "In our tests on 74 crystals, 83 quadrupole couplings of various elements lay typically 10% from the measured ones, and within 25% four times in five, though small ones can be far off."}, "notes": ["The gradients are for atoms at rest. Vzz is the tensor's principal value of largest size. A coupling is the size of eQVzz/h, for the isotope's tabulated quadrupole moment Q (Stone, IAEA, INDC(NDS)-0833, 2021).", "The remaining notes are on the crystal's structure and ground state.", "The gap of an oxide of Zn, Cd, In or tetravalent Sn in r²SCAN is often half the real one."], "caution": "Some of these results are doubtful; see the notes after them.", "structure": {"cell": {"a": 12.029, "b": 4.027, "c": 7.359, "beta": 122.38}, "sites": [["Ba", "4i", 0.4535, 0, 0.7087], ["Zn", "4i", 0.1951, 0, 0.0826], ["P", "4i", 0.1927, 0, 0.7348], ["O", "2a", 0, 0, 0]], "relaxed_in": "r²SCAN", "starting_structure": "a calculated one from the Open Quantum Materials Database"}, "values": {"sites": {"Ba": {"Vzz_1e21_V_per_m2": -3.63, "asymmetry": 0.32, "isotope": "137Ba", "quadrupole_coupling_size_MHz": 20.7, "highest_NQR_line_MHz": 10.5}, "Zn": {"Vzz_1e21_V_per_m2": -3.46, "asymmetry": 0.67, "Vzz_axis": "along b", "isotope": "67Zn", "quadrupole_coupling_size_MHz": 10.2, "highest_NQR_line_MHz": 2.85}, "P": {"Vzz_1e21_V_per_m2": -2.02, "asymmetry": 0.85}, "O": {"Vzz_1e21_V_per_m2": 7.36, "asymmetry": 0.04, "isotope": "17O", "quadrupole_coupling_size_MHz": 4.55, "highest_NQR_line_MHz": 1.37}}}, "ground_state": {"method": "r²SCAN", "program": "dft", "energy_above_hull_meV_per_atom": 15, "magnetic_order": "none"}, "notes_on_the_results": {"notes": ["Where the asymmetry is near 1, Vzz's sign and axis say little."]}, "run_times": {"this_property": ["r²SCAN single point with electric field gradients (7 atoms, 240 k-points): 11 s on 4 vCPUs (AMD EPYC)."]}}